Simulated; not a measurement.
{"formula": "MgCr2O4", "space_group": "Cmcm", "property": "the elastic constants, and the bulk, shear and Young's moduli, in HSE06+D3", "method": {"name": "small strains in HSE06, starting from the crystal as relaxed in HSE06+D3", "program": "dft", "run_in": "HSE06+D3", "as_run": ["The DFT code strained the relaxed crystal in HSE06+D3. Its stresses aren't corrected for its coarse k-mesh, since we make no such correction for a magnetic insulator."], "in_general": "The crystal is relaxed in HSE06, with D3 dispersion if its ground state is in HSE06+D3 or has layers, chains or molecules, and strained slightly along each independent direction, in its magnetic order. Each cell's atoms are relaxed on a coarse k-mesh, and r²SCAN's change of stress on a fine one corrects for that, except in magnetic, correlated or nearly gapless insulators. The moduli are Hill's means at 0 K. The DFT code relaxes the crystal and each strained cell's atoms, and gives the stresses. Our own scripts combine them and fit the constants."}, "notes": ["The DFT code strained the relaxed crystal in HSE06+D3. Its stresses aren't corrected for its coarse k-mesh, since we make no such correction for a magnetic insulator."], "values": {"bulk_modulus_in_HSE06+D3_in_GPa": 218, "shear_modulus_in_HSE06+D3_in_GPa": 114, "Young's_modulus_in_HSE06+D3_in_GPa": 291}, "structure": {"cell": {"a": 2.822, "b": 9.406, "c": 9.578}, "sites": [["Mg", "4c", 0, 0.1129, 0.25], ["Cr", "8f", 0, 0.3676, 0.0713], ["O", "4a", 0, 0, 0], ["O", "4c", 0, 0.4617, 0.25], ["O", "8f", 0, 0.2716, 0.6143]], "relaxed_in": "HSE06+D3", "starting_structure": "a calculated one from the Materials Project"}, "notes_on_the_results": {"notes": ["Elastic constants in GPa (atoms relaxed under strains of about 1%, x along a and y in the plane of a and b, averaged over magnetic domains): C₁₁ = 432, C₁₂ = 127, C₁₃ = 80.1, C₂₂ = 401, C₂₃ = 152, C₃₃ = 409, C₄₄ = 142, C₅₅ = 48.0, C₆₆ = 142.", "A polycrystal, by Hill's mean: bulk modulus 218 GPa, shear modulus 114 GPa, Young's modulus 291 GPa, Poisson's ratio 0.28."]}, "run_times": {"this_calculation": ["HSE06+D3 relaxation in a fixed cell for the elastic constants, 9 runs (28 atoms, 24 k-points, spin-polarised): from 41 s (3 steps) to 2.0 min (5 steps) on 16 vCPUs, summing to 11 min."]}}